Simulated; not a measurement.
{"title": "The residual resistivity of amorphous Ti36Al54O10", "composition, at.%": {"Ti": 35.7, "Al": 54.3, "O": 10.0}, "series": ["The residual resistivity of amorphous Ti–Al–O with Ti:Al about 2:3", "The residual resistivity of amorphous Ti–Al–O with about 10 at.% O"], "method": "The Kubo–Greenwood formula, summed by our own script on the levels and velocities of plane-wave PAW DFT in VASP 6.6.1, in r²SCAN, PBEsol and LDA, all on structures that PBEsol relaxed at 520 eV on 2×2×2 k-points. Each method has one self-consistent run on each cell, on 8 other inequivalent k-points, at 400 eV, with a Gaussian smearing of 0.1 eV and the PBE PAW datasets O, Al and Ti_pv. The runs have no spin, and no moments were tried. A periodic cell conducts perfectly by itself, so each one's conductivity, as a mean over directions, was summed with an added scattering rate η of 0.1 to 0.5 eV (a Lorentzian's half width), and fitted to 1/(ρ + aη) + cη. The result is the cells' mean ρ, and the extrapolation is our own. The atoms are at rest, so it leaves out phonons, as well as grain boundaries, surfaces, spin–orbit coupling and localisation beyond the cell.", "structures found by": "Three glasses of 140 atoms in a cube were quenched on the learned potential PET-MAD-XS, which has no spin, with every mass set to 40 u. Each random packing was held at 3200 K for 4 ps, cooled to 960 K at a fixed volume, in 20 ps, and then further at zero pressure. The learned potential PET-MAD relaxed its atoms, and PBEsol then relaxed those and its volume. That is a far faster quench than any real one, and a deposited film may be less dense, differently ordered, partly crystalline or of several phases.", "our tests": "We haven't tested the size of the glass's cell, or the speed of its quench.", "lab check": "This method missed its lab check on glasses. r²SCAN (or PBEsol, for one with moments) was off by a factor of 1.5 on average, where our limit for passing is 1.35, against the measured resistivities of 14 amorphous alloys of transition metals with Si, Al or N. It was too low for 12 of them, and sevenfold too low for the richest in Si. It also put two of Ti with Si in the wrong order, among three pairs that differ only in composition. All were of two elements, only one had N, and none had Cu, Ru, Rh, Ir, B, C, O or two transition metals.", "results": {"r²SCAN": {"the residual resistivity, in µΩ·cm": 201, "the same from each cell alone, µΩ·cm": [196, 214, 191], "the same from η of 0.2 to 0.6 eV, µΩ·cm": 197, "states at the Fermi level, per eV and atom": 0.56}, "PBEsol": {"the residual resistivity, in µΩ·cm": 193, "the same from each cell alone, µΩ·cm": [191, 206, 183], "the same from η of 0.2 to 0.6 eV, µΩ·cm": 190, "states at the Fermi level, per eV and atom": 0.62}, "LDA": {"the residual resistivity, in µΩ·cm": 193, "the same from each cell alone, µΩ·cm": [190, 206, 182], "the same from η of 0.2 to 0.6 eV, µΩ·cm": 190, "states at the Fermi level, per eV and atom": 0.63}}, "the methods' range, as % of their mean": 4, "each element's rough share of the states at the Fermi level within the atoms' spheres, in r²SCAN, %": {"Ti": 89, "Al": 9, "O": 2}, "the relaxed cells, in PBEsol": {"density, g/cm³": 3.59, "shortest and typical distance from an atom of the first element to the nearest of the second, Å": {"O–O": [2.38, 2.62], "O–Ti": [1.88, 1.98], "O–Al": [1.79, 2.87], "Ti–Ti": [2.59, 2.83], "Ti–Al": [2.51, 2.67], "Al–Al": [2.48, 2.61]}}, "the first cell": {"vectors, Å": [[12.937, 0.0, 0.0], [0.0, 12.937, 0.0], [0.0, 0.0, 12.937]], "atoms, Å": [["O", 8.78, 1.72, 5.44], ["O", 8.03, 10.99, 1.07], ["O", 12.29, 11.26, 5.3], ["O", 6.95, 8.63, 0.92], ["O", 11.52, 10.33, 12.11], ["O", 8.92, 12.69, 12.2], ["O", 11.81, 2.37, 12.21], ["O", 10.86, 0.53, 10.35], ["O", 10.66, 0.02, 4.96], ["O", 12.05, 3.13, 9.85], ["O", 10.66, 11.78, 7.1], ["O", 11.21, 3.99, 4.07], ["O", 9.73, 5.96, 8.82], ["O", 10.12, 5.03, 1.36], ["Al", 7.53, 12.42, 7.32], ["Al", 7.87, 5.45, 4.08], ["Al", 0.78, 8.6, 7.06], ["Al", 2.69, 4.68, 9.17], ["Al", 11.55, 6.75, 10.64], ["Al", 8.78, 11.34, 10.77], ["Al", 3.05, 8.01, 8.58], ["Al", 8.83, 5.07, 7.4], ["Al", 7.49, 11.35, 4.83], ["Al", 4.05, 12.22, 2.54], ["Al", 2.12, 2.07, 9.18], ["Al", 10.88, 8.55, 3.88], ["Al", 6.42, 0.22, 3.2], ["Al", 6.65, 4.45, 6.23], ["Al", 5.04, 6.35, 4.56], ["Al", 9.3, 4.21, 12.03], ["Al", 3.09, 0.94, 6.62], ["Al", 5.23, 8.95, 10.71], ["Al", 5.18, 11.67, 12.08], ["Al", 3.58, 10.67, 9.59], ["Al", 11.58, 8.93, 9.1], ["Al", 3.14, 10.06, 4.04], ["Al", 5.37, 2.93, 10.87], ["Al", 2.37, 5.46, 4.92], ["Al", 1.26, 12.92, 10.98], ["Al", 11.22, 8.67, 6.5], ["Al", 11.72, 10.58, 2.35], ["Al", 7.51, 9.74, 7.24], ["Al", 9.28, 0.61, 9.27], ["Al", 2.1, 12.39, 4.72], ["Al", 1.04, 10.04, 9.37], ["Al", 4.39, 8.19, 2.58], ["Al", 0.22, 1.39, 0.0], ["Al", 8.5, 8.81, 4.92], ["Al", 4.07, 10.14, 0.78], ["Al", 2.56, 4.96, 11.72], ["Al", 9.28, 2.38, 1.94], ["Al", 4.6, 6.11, 10.46], ["Al", 3.5, 4.34, 2.77], ["Al", 1.36, 11.24, 2.38], ["Al", 7.89, 9.06, 9.9], ["Al", 5.01, 9.37, 7.41], ["Al", 1.96, 7.65, 3.4], ["Al", 8.15, 2.82, 10.23], ["Al", 5.24, 1.14, 0.15], ["Al", 1.48, 12.55, 8.39], ["Al", 11.02, 0.24, 1.7], ["Al", 7.37, 2.72, 12.89], ["Al", 9.97, 8.58, 1.4], ["Al", 0.56, 5.19, 2.85], ["Al", 6.48, 7.16, 8.83], ["Al", 4.18, 0.42, 10.39], ["Al", 6.57, 4.55, 8.96], ["Al", 0.36, 6.07, 12.82], ["Al", 4.57, 3.03, 8.09], ["Al", 4.42, 3.72, 5.27], ["Al", 4.7, 12.18, 7.79], ["Al", 5.98, 2.98, 2.23], ["Al", 6.36, 1.19, 8.98], ["Al", 12.47, 7.65, 1.98], ["Al", 3.44, 1.96, 1.67], ["Al", 5.6, 5.72, 2.04], ["Al", 1.58, 2.67, 4.27], ["Al", 1.44, 6.08, 7.17], ["Al", 5.77, 1.3, 6.36], ["Al", 0.14, 1.67, 6.59], ["Al", 1.12, 0.88, 2.32], ["Al", 9.98, 6.49, 5.54], ["Al", 8.09, 7.41, 12.9], ["Al", 2.12, 10.48, 11.81], ["Al", 0.95, 6.73, 9.8], ["Al", 10.83, 3.23, 7.33], ["Al", 2.9, 6.31, 1.08], ["Al", 2.71, 7.86, 11.62], ["Al", 4.23, 1.45, 4.14], ["Al", 5.77, 9.2, 4.7], ["Ti", 9.18, 0.44, 3.85], ["Ti", 6.9, 7.18, 6.23], ["Ti", 12.02, 2.6, 2.97], ["Ti", 11.6, 6.22, 7.79], ["Ti", 6.38, 10.48, 2.22], ["Ti", 4.62, 4.11, 0.23], ["Ti", 10.73, 5.66, 3.1], ["Ti", 7.15, 7.73, 2.72], ["Ti", 2.24, 3.46, 6.84], ["Ti", 12.6, 4.34, 5.47], ["Ti", 7.19, 2.47, 4.45], ["Ti", 6.33, 11.31, 9.65], ["Ti", 10.55, 6.43, 0.03], ["Ti", 0.28, 3.6, 11.34], ["Ti", 10.25, 11.0, 5.28], ["Ti", 12.53, 11.22, 7.21], ["Ti", 1.55, 3.68, 0.91], ["Ti", 8.18, 2.45, 7.33], ["Ti", 10.13, 0.68, 6.67], ["Ti", 7.96, 0.09, 1.08], ["Ti", 5.35, 7.5, 0.06], ["Ti", 12.38, 12.88, 4.18], ["Ti", 8.77, 6.55, 10.5], ["Ti", 2.64, 12.66, 0.32], ["Ti", 12.85, 8.78, 11.89], ["Ti", 11.57, 3.75, 0.68], ["Ti", 10.51, 4.35, 9.76], ["Ti", 11.64, 11.52, 10.43], ["Ti", 9.94, 11.16, 0.21], ["Ti", 2.58, 10.6, 6.88], ["Ti", 0.15, 4.1, 8.45], ["Ti", 9.63, 3.49, 5.01], ["Ti", 12.88, 11.51, 0.07], ["Ti", 9.19, 7.76, 7.94], ["Ti", 10.03, 1.45, 12.08], ["Ti", 10.08, 9.02, 11.44], ["Ti", 9.68, 10.77, 8.38], ["Ti", 2.77, 2.26, 11.87], ["Ti", 7.2, 0.42, 11.38], ["Ti", 1.76, 8.92, 1.02], ["Ti", 12.85, 6.96, 4.93], ["Ti", 6.83, 5.2, 11.77], ["Ti", 3.22, 8.02, 5.82], ["Ti", 4.42, 5.82, 7.27], ["Ti", 9.05, 10.66, 2.81], ["Ti", 12.35, 1.27, 9.3], ["Ti", 7.17, 9.98, 12.43], ["Ti", 4.8, 11.9, 5.16], ["Ti", 0.43, 9.83, 4.61], ["Ti", 8.11, 5.03, 1.45]]}, "run_times": ["melting and quenching, on the learned potential PET-MAD-XS, 3 runs (140 atoms): 737 to 768 s each on 4 vCPUs (Intel Xeon).", "relaxations with the learned potential PET-MAD, and not DFT, 3 runs (140 atoms): 27 to 36 s each on 4 vCPUs (Intel Xeon).", "PBEsol relaxation, in VASP, 5 runs (140 atoms): 367 to 4,820 s each on 32 vCPUs (AMD EPYC).", "r²SCAN single point with optical matrix elements, in VASP, 3 runs (140 atoms): 1,197 to 1,615 s each on 32 vCPUs (AMD EPYC, Intel Xeon).", "PBEsol single point with optical matrix elements, in VASP, 3 runs (140 atoms): 773 to 1,056 s each on 32 vCPUs (AMD EPYC).", "LDA single point with optical matrix elements, in VASP, 3 runs (140 atoms): 717 to 875 s each on 32 vCPUs (AMD EPYC)."]}